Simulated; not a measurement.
{"material": "Al0.75Sc0.25N with Lu on 12.5% of the cation sites, stress-free", "wanted": "its permittivity, stiffness and piezoelectric constants", "series": ["Al0.75Sc0.25N with 6 X on cation sites, in a cell of 48 formula units, stress-free: the element X changes", "Al0.75Sc0.25N with n Lu on cation sites, in a cell of 48 formula units, stress-free: the number n changes", "Wurtzites with 6 Lu on cation sites, in a cell of 48 formula units, stress-free: the host changes"], "method": "Plane-wave PAW DFT in our DFT code, at 0 K, in a neutral periodic cell of 48 formula units, Al30Sc12Lu6N48, with a smooth cutoff centred at 570 eV (510 in HSE06). Structures were searched with the learned potential PET-MAD, and relaxed on the forces of r²SCAN+rVV10. The cations are in one fixed quasi-random arrangement. The cell's a and c are relaxed, and it keeps its hexagonal shape. Values in r²SCAN, PBEsol, LDA and HSE06 are each relaxed again in that functional, on its own lattice. Gaps are between the last filled and the first empty level on four k-points that include Γ, after a search for lower electronic states. Optical permittivities and Born charges are by perturbation theory, on k-points that our DFT code refines. The ions' harmonic response, the stiffness and the Berry phases are by finite differences on the k-point (¼, ¼, ¼), and in HSE06 on those four points.", "definitions": "Permittivities are relative and at fixed strain, stiffnesses are at fixed field, and piezoelectric constants are the proper ones. All are those of one domain, with no part from moving walls, hopping defects or a change of phase. Axis 3 is c, from a cation to the anion that it bonds along c, and the tensors are averaged about it. d33f = e33/C33 and e31f = e31 − e33·C13/C33 are a clamped film's, kt² = e33²/(e33² + ε₀·ε33·C33), and the sound speed is the longitudinal one at open circuit. The effective polar frequency is that at which one vibration with all the Born charges' strength would give the ions' part of the permittivity. The shifts are means along axis 3, for a field or a strain along it, and linearity is tested only there. Coordinations are Hoppe's effective ones.", "known_errors": ["Mean errors of r²SCAN+rVV10 against measurements at room temperature, with marks that were set beforehand: undoped wurtzites' stiffness, 5% on 15 values (mark 10%); undoped wurtzites' piezoelectric constants, 17% on 6 values (mark 20%); undoped wurtzites' static permittivity, 8% on 5 values (mark 15%); AlScN's stiffness, 5% on 14 values (mark 10%) and 8% on 6 changes with doping (mark 50%); AlScN's piezoelectric constants e, 10% on 11 values (mark 20%) and 22% on 2 changes with doping (mark 50%); AlScN's piezoelectric constants d, 13% on 7 values (mark 30%); d33 in wurtzite alloys other than AlScN, 57% on 4 values (mark 30%), which misses; their gain in d33, 37% on 6 changes with doping (mark 50%); AlN alloys' coupling, 36% on 7 values (mark 30%) and 65% on 2 changes with doping (mark 50%), which misses; AlN alloys' sound speed, 6% on 5 values (mark 7%) and 20% on 3 changes with doping (mark 50%); AlN alloys' static permittivity, 19% on 8 values (mark 20%); wurtzites' optical permittivity, 12% on 11 values (mark 10%) and 37% on 5 changes with doping (mark 50%), which misses.", "For AlN and its alloys alone, the sizes were off by these amounts: static permittivity −35 to +15% (9 values); constants e −13 to +24% (14 values); constants d −22 to +28% (9 values); coupling −4 to +94% (7 values); stiffness −16 to +14% (19 values); optical permittivity −6 to −3% (3 values).", "Most alloys' measured values are films' or resonators', and laboratories differ by up to about half, so that error may not all be the method's. Strained films, GaN's piezoelectric constants and hosts other than AlN, GaN and ZnO weren't checked against measurements.", "Against denser k-meshes, in three alloys, the semilocal permittivities, stiffnesses and e33 moved by 0.2% at most, and the shears' e by under 2%.", "In 8 polar cells VASP, along our DFT code's patterns of shifts, differed on average by 12.6% in the ions' part of ε33, 1.2% in e33 and 0.3% in C33.", "In 12 nitride alloys, the standard deviation between two or three quasi-random arrangements was 0 to 8% in e33, 1 to 12% in d33f and 0 to 5% in ε33."], "phases": {"wurtzite": {"static_permittivity_33": {"r²SCAN+rVV10": 13.78, "r²SCAN": 13.75, "PBEsol": 14.81, "LDA": 14.65, "HSE06": 13.67}, "static_permittivity_11": {"r²SCAN+rVV10": 9.58, "r²SCAN": 9.61, "PBEsol": 10.14, "LDA": 9.96, "HSE06": 9.41}, "optical_permittivity_33": {"r²SCAN+rVV10": 5.33, "r²SCAN": 5.3, "PBEsol": 5.86, "LDA": 5.81, "HSE06": 5.05}, "optical_permittivity_11": {"r²SCAN+rVV10": 5.07, "r²SCAN": 5.05, "PBEsol": 5.52, "LDA": 5.49, "HSE06": 4.81}, "e33_C_per_m2": {"r²SCAN+rVV10": 2.64, "r²SCAN": 2.54, "PBEsol": 2.82, "LDA": 2.96, "HSE06": 2.64}, "e31_C_per_m2": {"r²SCAN+rVV10": -0.78, "r²SCAN": -0.75, "PBEsol": -0.81, "LDA": -0.85, "HSE06": -0.76}, "e15_C_per_m2": {"r²SCAN+rVV10": -0.24, "r²SCAN": -0.22, "PBEsol": -0.24, "LDA": -0.25, "HSE06": -0.23}, "d33_pm_per_V": {"r²SCAN+rVV10": 25.9, "r²SCAN": 24.0, "PBEsol": 34.0, "LDA": 36.0, "HSE06": 26.0}, "d31_pm_per_V": {"r²SCAN+rVV10": -9.5, "r²SCAN": -8.8, "PBEsol": -12.3, "LDA": -13.0, "HSE06": -9.5}, "d15_pm_per_V": {"r²SCAN+rVV10": -2.3, "r²SCAN": -2.2, "PBEsol": -2.5, "LDA": -2.5, "HSE06": -2.3}, "d33f_pm_per_V": {"r²SCAN+rVV10": 13.24, "r²SCAN": 12.62, "PBEsol": 15.86, "LDA": 16.22, "HSE06": 13.35}, "e31f_C_per_m2": {"r²SCAN+rVV10": -2.54, "r²SCAN": -2.38, "PBEsol": -2.87, "LDA": -3.1, "HSE06": -2.52}, "thickness_coupling_kt2_percent": {"r²SCAN+rVV10": 22.3, "r²SCAN": 20.9, "PBEsol": 25.4, "LDA": 27.0, "HSE06": 22.6}, "C33_GPa": {"r²SCAN+rVV10": 200, "r²SCAN": 202, "PBEsol": 178, "LDA": 183, "HSE06": 198}, "C11_GPa": {"r²SCAN+rVV10": 291, "r²SCAN": 290, "PBEsol": 276, "LDA": 290, "HSE06": 291}, "C12_GPa": {"r²SCAN+rVV10": 151, "r²SCAN": 146, "PBEsol": 148, "LDA": 159, "HSE06": 148}, "C13_GPa": {"r²SCAN+rVV10": 132, "r²SCAN": 130, "PBEsol": 130, "LDA": 139, "HSE06": 131}, "C44_GPa": {"r²SCAN+rVV10": 101, "r²SCAN": 100, "PBEsol": 96, "LDA": 101, "HSE06": 102}, "sound_speed_along_c_km_per_s": {"r²SCAN+rVV10": 7.58, "r²SCAN": 7.56, "PBEsol": 7.29, "LDA": 7.38, "HSE06": 7.57}, "gap_eV": {"r²SCAN+rVV10": 3.63, "r²SCAN": 3.68, "PBEsol": 3.15, "LDA": 3.09, "HSE06": 4.54}, "lattice_constants_A": {"r²SCAN+rVV10": [3.308, 5.005], "r²SCAN": [3.31, 5.027], "PBEsol": [3.315, 4.982], "LDA": [3.292, 4.924], "HSE06": [3.312, 5.01]}, "what_explains_them_in_r²SCAN+rVV10": {"c_over_a": 1.513, "mean_u": 0.3991, "least_and_most_buckling_of_a_column_A": [0.3, 0.63], "volume_per_cation_site_A3": 23.72, "density_g_per_cm3": 4.479, "by_element": {"Al": {"coordination": 4.0, "bond_A": 1.91, "bader_charge_e": 2.49, "born_charge_11_33_e": [2.64, 2.77], "shift_against_N_pm_per_MV_per_cm": 0.29, "shift_against_N_pm_per_percent_of_strain": 1.03}, "Lu": {"coordination": 4.1, "bond_A": 2.162, "bader_charge_e": 1.93, "born_charge_11_33_e": [2.83, 3.18], "shift_against_N_pm_per_MV_per_cm": 0.44, "shift_against_N_pm_per_percent_of_strain": 2.36}, "Sc": {"coordination": 4.0, "bond_A": 2.089, "bader_charge_e": 1.88, "born_charge_11_33_e": [3.02, 3.31], "shift_against_N_pm_per_MV_per_cm": 0.51, "shift_against_N_pm_per_percent_of_strain": 2.38}, "N": {"coordination": 3.7, "bond_A": 1.959, "bader_charge_e": -2.27, "born_charge_11_33_e": [-2.76, -2.96]}}, "largest_shear_stress_that_the_held_shape_leaves_GPa": 0.5, "effective_polar_frequency_11_33_per_cm": [594, 463], "ions'_part_of_the_permittivity_33": {"linear": 8.45, "between fields of ±1 MV/cm": 8.44}, "with_the_ions_clamped": {"e33_C_per_m2": -0.48, "C33_GPa": 355}, "ions'_part_of_e33_C_per_m2": {"linear": 3.13, "between strains of ±0.5%": 3.13}}}}, "changes": {"from": "AlN with Sc on 25% of the cation sites, stress-free", "the wurtzite phase's static permittivity along c": {"r²SCAN+rVV10": 1.81, "r²SCAN": 1.77, "PBEsol": 2.01, "LDA": 2.07, "HSE06": 1.81, "methods_agree_on_the_sign": "yes"}, "the wurtzite phase's e33, in C/m²": {"r²SCAN+rVV10": 0.39, "r²SCAN": 0.37, "PBEsol": 0.46, "LDA": 0.47, "HSE06": 0.37, "methods_agree_on_the_sign": "yes"}, "the wurtzite phase's d33 with its plane clamped, in pm/V": {"r²SCAN+rVV10": 4.18, "r²SCAN": 3.96, "PBEsol": 5.31, "LDA": 5.38, "HSE06": 4.15, "methods_agree_on_the_sign": "yes"}, "the wurtzite phase's thickness coupling kt², in %": {"r²SCAN+rVV10": 6.2, "r²SCAN": 5.9, "PBEsol": 7.4, "LDA": 7.5, "HSE06": 6.0, "methods_agree_on_the_sign": "yes"}, "the wurtzite phase's C33, in GPa": {"r²SCAN+rVV10": -48, "r²SCAN": -49, "PBEsol": -46, "LDA": -47, "HSE06": -48, "methods_agree_on_the_sign": "yes"}}, "r²SCAN+rVV10_structure_of_the_wurtzite_phase": {"cell_A": [[9.924, 0.0, 0.0], [0.0, 11.46, 0.0], [0.0, 0.0, 10.011]], "fractional_positions": {"Al": "0.0006 0.0028 0.0034; 0.1630 0.2471 0.0138; 0.9933 0.1584 0.2496; 0.1666 0.4120 0.2479; 0.9894 0.0018 0.5031; 0.9966 0.1556 0.7572; 0.0013 0.4905 0.0092; 0.1573 0.9236 0.2585; 0.0030 0.5081 0.5035; 0.1574 0.7570 0.5131; 0.9900 0.6714 0.7600; 0.1585 0.9208 0.7484; 0.3410 0.1671 0.2615; 0.5049 0.4061 0.2626; 0.5135 0.2431 0.5042; 0.3344 0.4969 0.0178; 0.4990 0.7572 0.9993; 0.5090 0.9232 0.2577; 0.5048 0.7545 0.5049; 0.5030 0.9154 0.7478; 0.8409 0.2425 0.0037; 0.6670 0.1623 0.2562; 0.6715 0.0030 0.5060; 0.8302 0.2362 0.5034; 0.6758 0.1578 0.7504; 0.8321 0.7594 0.0026; 0.8309 0.9297 0.2525; 0.6654 0.5008 0.5070; 0.6701 0.6814 0.7597; 0.8388 0.9180 0.7558", "Lu": "0.1591 0.2474 0.4844; 0.1688 0.4172 0.7571; 0.0031 0.6707 0.2364; 0.8390 0.4090 0.7321; 0.6683 0.5010 0.9852; 0.8258 0.7533 0.4978", "Sc": "0.1631 0.7541 0.9790; 0.3266 0.9977 0.0099; 0.5001 0.2491 0.9971; 0.3362 0.9879 0.4830; 0.3317 0.1564 0.7413; 0.4992 0.4155 0.7326; 0.3335 0.6816 0.2425; 0.3357 0.5092 0.4756; 0.3399 0.6742 0.7399; 0.6701 0.9974 0.9914; 0.8329 0.4050 0.2554; 0.6577 0.6694 0.2385", "N": "0.9996 0.0013 0.1934; 0.1668 0.2428 0.2121; 0.9787 0.1553 0.4355; 0.1536 0.4290 0.4386; 0.9967 0.9981 0.6939; 0.1499 0.2370 0.6989; 0.0023 0.1644 0.9514; 0.1701 0.4150 0.9759; 0.0071 0.4862 0.1954; 0.1721 0.7752 0.1833; 0.0121 0.6655 0.4516; 0.1415 0.9135 0.4471; 0.0045 0.5215 0.6913; 0.1489 0.7580 0.7118; 0.9817 0.6554 0.9579; 0.1534 0.9291 0.9358; 0.3332 0.0022 0.2285; 0.5030 0.2459 0.2088; 0.3537 0.1674 0.4528; 0.5167 0.4050 0.4571; 0.3321 0.9795 0.6946; 0.5176 0.2360 0.6954; 0.3195 0.1694 0.9527; 0.4791 0.4185 0.9402; 0.3391 0.4892 0.2159; 0.4979 0.7729 0.1866; 0.3298 0.6967 0.4610; 0.5250 0.9106 0.4458; 0.3357 0.5071 0.6784; 0.5191 0.7598 0.6929; 0.3456 0.6584 0.9600; 0.4933 0.9109 0.9359; 0.6646 0.0052 0.2001; 0.8312 0.2315 0.1938; 0.6688 0.1631 0.4468; 0.8338 0.4139 0.4739; 0.6701 0.9956 0.7024; 0.8371 0.2219 0.6892; 0.6821 0.1714 0.9383; 0.8538 0.4011 0.9534; 0.6564 0.4891 0.2002; 0.8251 0.7714 0.1966; 0.6441 0.6543 0.4447; 0.8298 0.9342 0.4417; 0.6656 0.5215 0.7055; 0.8335 0.7565 0.7140; 0.6665 0.6896 0.9528; 0.8504 0.9155 0.9446"}}, "run_times": ["one phase's search with PET-MAD, and its r²SCAN+rVV10 relaxations in our DFT code, 2 runs (96 atoms): 147 to 241 s each on 8 vCPUs (AMD EPYC).", "r²SCAN+rVV10 relaxations and responses to fields and strains, for 1 phase, in our DFT code (96 atoms): 1,020 s on 16 vCPUs (AMD EPYC).", "the phases relaxed again in r²SCAN, in our DFT code, with steps from PET-MAD (96 atoms): 80 s on 8 vCPUs (Intel Xeon).", "r²SCAN relaxations and responses to fields and strains, for 1 phase, in our DFT code (96 atoms): 661 s on 16 vCPUs (AMD EPYC).", "the phases relaxed again in PBEsol, in our DFT code, with steps from PET-MAD (96 atoms): 41 s on 8 vCPUs (AMD EPYC).", "PBEsol relaxations and responses to fields and strains, for 1 phase, in our DFT code (96 atoms): 451 s on 16 vCPUs (AMD EPYC).", "the phases relaxed again in LDA, in our DFT code, with steps from PET-MAD (96 atoms): 73 s on 8 vCPUs (AMD EPYC).", "LDA relaxations and responses to fields and strains, for 1 phase, in our DFT code (96 atoms): 678 s on 16 vCPUs (Intel Xeon).", "HSE06 relaxations and responses to fields and strains, for 1 phase, in our DFT code (96 atoms): 188 s on one H200."]}